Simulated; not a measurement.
{"formula": "HfOsGe", "space_group": "P-62m", "property": "electric field gradients and quadrupole couplings", "method": {"name": "r²SCAN", "program": "dft", "known_error": "These runs use's own PAW data, which differ from the ground state's."}, "notes": ["The gradients are for atoms at rest. Vzz is the tensor's principal value of largest size. A coupling is the size of eQVzz/h, for the isotope's tabulated quadrupole moment Q (Stone, IAEA, INDC(NDS)-0833, 2021). A site's number counts its element's sites in the structure's order.", "Spin–orbit coupling is left out, which can move the gradients at and beside Hf and Os. In our tests it moved some heavy elements' by next to nothing, and Bi's in Bi₂Se₃ by over half.", "We haven't compared a gradient at Os with measurement, so the known error doesn't cover it.", "The remaining notes are on the crystal's structure and ground state.", "A real form can lie above another if it is made at high pressure or temperature. DFT can also misrank two forms, as r²SCAN puts rutile above anatase, and hcp Co above bcc."], "caution": "Some of these results are doubtful; see the notes after them.", "values": {"sites": {"Hf": {"Vzz_1e21_V_per_m2": -9.76, "asymmetry": 0.45, "isotope": "177Hf", "quadrupole_coupling_size_MHz": 795, "highest_NQR_line_MHz": 167}, "Os": {"Vzz_1e21_V_per_m2": 13.1, "asymmetry": 0.2, "Vzz_axis": "along c", "isotope": "189Os", "quadrupole_coupling_size_MHz": 273, "highest_NQR_line_MHz": 137}, "Ge1": {"Vzz_1e21_V_per_m2": -5.65, "asymmetry": 0.0, "isotope": "73Ge", "quadrupole_coupling_size_MHz": 26.8, "highest_NQR_line_MHz": 4.46}, "Ge2": {"Vzz_1e21_V_per_m2": -0.57, "asymmetry": 0.0, "isotope": "73Ge", "quadrupole_coupling_size_MHz": 2.72, "highest_NQR_line_MHz": 0.453}}}, "structure": {"cell": {"a": 6.689, "c": 3.784}, "sites": [["Hf", "3f", 0.4163, 0, 0], ["Os", "3g", 0.7535, 0, 0.5], ["Ge", "1a", 0, 0, 0], ["Ge", "2d", "1/3", "2/3", 0.5]], "relaxed_in": "r²SCAN", "starting_structure": "a calculated one from the Materials Project"}, "ground_state": {"method": "r²SCAN", "program": "dft", "energy_above_hull_meV_per_atom": 26, "magnetic_order": "none"}, "notes_on_the_results": {"notes": ["By Löwdin's projections in the DFT code, Os's d orbitals hold 7.15 electrons, and dxy + dx²−y² − (dxz + dyz)/2 − dz² is −0.14, with z along the axis of Vzz. These counts move charge from anions to cations, so they compare only between sites with like neighbours, and to about 0.03 electron. A positive imbalance makes Vzz more positive, but uneven p orbitals, which aren't counted, often outweigh it.", "At Hf, Ge1 and Ge2, a coarser mesh of k-points may change the gradient by up to a quarter, or by 0.04 × 10²¹ V/m² where it is small.", "The remaining notes are on the crystal's structure and ground state.", "The crystal lies 26 meV per atom above another structure of this formula, one built by analogy with a form of HfOsSi, in space group Ima2."]}, "run_times": {"this_property": ["r²SCAN single point with electric field gradients (9 atoms, 3,168 k-points): 4.3 min on 4 vCPUs (Intel Xeon).", "r²SCAN single point with electric field gradients on a coarser k-mesh as a check (9 atoms, 1,700 k-points): 2.0 min on 4 vCPUs (Intel Xeon).", "r²SCAN single point (9 atoms, 832 k-points): 50 s on 4 vCPUs (AMD EPYC).", "Together these used 29 vCPU-minutes."]}}